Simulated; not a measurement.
{"formula": "Sr2MgIr4Ge3", "space_group": "P-4m2", "property": "Bader charges", "method": {"name": "r²SCAN, with Bader's analysis of the density", "program": "our DFT code", "known_error": "In our tests on over 100 crystals, our DFT code's and VASP's mean charges of an element differed by 0.01 e in the median, and by about 0.3 e at most, in perchlorates, where our DFT code's match a calculation with all the electrons."}, "notes": ["Sites are numbered by element in the order of the structure's list, and are given only where an element's atoms differ by 0.05 e or more.", "A Bader charge is not an oxidation state: in a salt it's usually smaller, and in an alloy it also counts how the atoms share the space.", "Our own script averages the atoms' charges, and gives any maximum of the density on a bond between two like atoms of a non-metal or metalloid to those atoms.", "Electrons between the atoms, as in an electride, count as an atom's unless the density has a maximum there.", "The values leave out spin–orbit coupling."], "structure": {"cell": {"a": 4.229, "c": 10.598}, "sites": [["Sr", "2g", 0, 0.5, 0.253], ["Mg", "1a", 0, 0, 0], ["Ir", "1c", 0.5, 0.5, 0.5], ["Ir", "1d", 0, 0, 0.5], ["Ir", "2g", 0, 0.5, 0.8609], ["Ge", "1b", 0.5, 0.5, 0], ["Ge", "2g", 0, 0.5, 0.6233]], "relaxed_in": "r²SCAN", "starting_structure": "a calculated one from the Alexandria database"}, "values": {"mean_charges_e": {"Sr": 1.4, "Mg": 1.56, "Ir": -1.24, "Ge": 0.21}, "charges_of_unlike_sites_e": {"Ir1": -0.82, "Ir2": -0.82, "Ir3": -1.67, "Ge1": 0.05, "Ge2": 0.28}, "mean_basin_volumes_Å3": {"Sr": 17.0, "Mg": 5.7, "Ir": 25.3, "Ge": 16.2}}, "ground_state": {"method": "r²SCAN", "program": "our DFT code", "energy_above_hull_meV_per_atom": 11, "magnetic_order": "none"}, "run_times": {"this_property": ["Our DFT code, r²SCAN single point with Bader charges (10 atoms, 486 k-points): 41 s on 4 vCPUs (AMD EPYC)."]}}